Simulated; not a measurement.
{"formula": "Li4P2S6", "space_group": "P-3m1", "property": "point defect", "of": {"defect": "N on S's site", "site": ["S", "6i", 0.4416, 0.5584, 0.7534]}, "method": {"name": "HSE06 supercell at one k-point, with the atoms held where r²SCAN left them after a search in PBEsol, and corrected for its size", "program": "VASP 6.6.1, with our DFT code for the band gap and the permittivities, and pydefect 0.10.1 for the correction", "known_error": "Only two deep acceptors' levels were checked, which were 0.06 and 0.13 eV deeper than measured; it binds localised holes less deeply than our study in r²SCAN, by up to 2 eV in the widest gaps."}, "notes": ["Only the nearest neighbours are listed, so longer bonds may be left out.", "The remaining notes are on the crystal's structure and ground state.", "The gap in r²SCAN is typically 20 to 30% too narrow, by our tests."], "caution": "Some of these results are doubtful; see the notes after them.", "values": {"host_band_gap_eV": 3.72, "stable_charges": [1, 0, -1], "transition_levels": [{"charges": "+1/0", "above_valence_band_eV": 0.36, "below_conduction_band_eV": 3.36}, {"charges": "0/-1", "above_valence_band_eV": 0.58, "below_conduction_band_eV": 3.14}]}, "structure": {"cell": {"a": 10.541, "c": 6.608}, "sites": [["Li", "6g", 0.3331, 0, 0], ["Li", "6h", 0.3335, 0, 0.5], ["P", "2c", 0, 0, 0.3302], ["P", "2d", "1/3", "2/3", 0.1654], ["P", "2d", "1/3", "2/3", 0.8239], ["S", "6i", 0.1082, 0.8918, 0.7412], ["S", "6i", 0.2253, 0.7747, 0.2392], ["S", "6i", 0.4416, 0.5584, 0.7534]], "relaxed_in": "r²SCAN", "starting_structure": "a calculated one from the Materials Cloud three-dimensional crystals database, as copied in the data set Massive Atomic Diversity"}, "ground_state": {"method": "r²SCAN", "program": "our DFT code", "energy_above_hull_meV_per_atom": 0, "magnetic_order": "none"}, "notes_on_the_results": {"notes": ["Charges from +3 to −1 were calculated, in a supercell of 72 atoms whose images lie 10.5 Å apart. There, at one mean-value k-point, away from Γ, VASP relaxed 17 defect structures with PBEsol, and then, with r²SCAN, the best at each charge that the defect held. A relaxation stops, often at its first step in the second functional, once it is predicted to gain under 4 meV more in the first or 8 meV in the second, and that gain is counted. One that runs out of steps may have up to 50 meV left. The size correction (after Kumagai and Oba) uses a static permittivity of 9.2 to 11.3 by axis. Of three sites it is on the one that is lowest at a charge of −1, by 0.00 and 0.02 eV in PBEsol. Its other charges were started only there, and on another site its levels may differ.", "VASP then ran HSE06 on five of the defect's structures and on the perfect cell, with the atoms held. Those are the states that were stable in r²SCAN or might become so, and the hybrid hasn't tested any other charge. The valence-band top is the perfect cell's highest level, moved by r²SCAN's step from its k-point to the true top, and the gap of 3.7 eV is HSE06's by our DFT code.", "As the Fermi level rises through the gap, the defect's charge goes from +1 to 0, then −1. (+1/0) lies 0.36 eV above the valence-band top and 3.36 eV below the conduction-band bottom. (0/−1) lies 0.58 eV above the valence-band top and 3.14 eV below the conduction-band bottom.", "Counting from the valence-band top, the study from r²SCAN's energies, in the same gap, has (+2/+1) at 0.04 eV; (+1/0) unsettled at 0.06 eV; (0/−1) at 0.75 eV. That study's energy at a charge of 0 isn't plain r²SCAN's, whose self-interaction tends to spread a carrier. The trapped hole's energy is taken from its orbital, as calculated in the same structure without that carrier.", "At a charge of −1, it has 1 P at 1.58 Å, where S had 1 P at 2.03 Å. At a charge of 0, with one unpaired electron and 71% of the atoms' spin on one N, it has 1 P at 1.60 Å, where S had 1 P at 2.03 Å, and lies 0.5 Å off the site. At a charge of +1, it has 1 P at 1.63 Å and 1 S at 1.88 Å, where S had 1 P at 2.03 Å, and lies 1.0 Å off the site.", "With self-interaction taken out, the study in r²SCAN traps a hole 0.75 eV from the valence-band top, at a charge of 0. Methods can differ by half an eV or more on such a carrier, even on one structure.", "The charge 0 is stable by only 0.11 eV, which is within this method's error, so it may not be stable at all. HSE06 often makes so wide a gap too narrow, by a few tenths of an eV or, in the widest, by over 2 eV, so levels may lie further from one edge or both than is given, and one just inside the true gap may be missed.", "The remaining notes are on the crystal's structure and ground state.", "Learned potentials relaxed some other structures of this formula and put them higher, and DFT didn't calculate them, so one may still be lower."]}, "run_times": {"this_property": ["Our DFT code, r²SCAN single point (36 atoms, 18 k-points): 13 s on 4 vCPUs (Intel Xeon).", "Our DFT code, HSE06 single point with band energies (36 atoms, 9 k-points, bands at 2 k-points): 2.0 min on 16 vCPUs (Intel Xeon).", "Our DFT code, r²SCAN single point with band energies (36 atoms, 36 k-points, bands at 4 k-points): 13 s on 16 vCPUs (AMD EPYC).", "Our DFT code, r²SCAN DFPT Γ-point phonons, permittivity and Born charges with their ground state (36 atoms, 18 k-points, further k-points of its own for the field's response): 63 s on 16 vCPUs (Intel Xeon).", "pydefect, finite-size charge corrections, 36 runs: 1 to 6 s each on 4 vCPUs, summing to 1.7 min.", "Its runs, timed or not, include those on the perfect crystal, and the semilocal search for the defect's structures."]}}